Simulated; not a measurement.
{"formula": "Na3CeBr6", "space_group": "C2", "property": "orbital make-up of the electronic states", "method": {"name": "r²SCAN+U (U = 1 eV on Ce), with Löwdin's projections of the states", "program": "dft", "known_error": "We haven't tested it with a U on an f shell, and without a U another choice of orbitals often changes a share by 10 to 60% of itself, and typically moves a centre by 0.1 eV, or by 0.3 for an early metal's d and 0.7 for a metal's p."}, "notes": ["The DFT code projects the states on free atoms' orbitals, made orthogonal by Löwdin's method, and our own script averages over energy, so counts and shares are approximate.", "A shell's centre is the mean energy of the middle 80% of its filled states, over all its element's atoms, and its marks are the means around their 10% and 90% points. Its count includes its share of the bonds, so a formally empty shell has one too.", "Energies are from the valence-band top, and states are counted down to −12 eV, or −17 for Ce 5d and Br 4p. A shell may have gaps between its marks, so its centre is a mean and needn't be a level. Weight in a distant band can pull a mark far out, and the centre too.", "The U lowers the filled states of the shell that it acts on and raises the empty ones, so these figures depend on its size.", "The shares of the highest filled and the lowest empty state are means over any states that are degenerate with them. Those within 0.3 eV can differ, since a flatter band nearby can outweigh that state.", "The rest of the states lies in shells that aren't named, such as most elements' outer s, or in no orbital, as between the atoms. Most metals' empty p shells aren't projected on, so their neighbours' counts and shares take in part of that weight.", "The d shell of Ce is wide enough to take in part of the neighbours' states, so its weight in the filled states can be too high.", "These states are calculated without spin–orbit coupling, which would split Br 4p and Ce 4f.", "The remaining notes are on the crystal's structure and ground state.", "In our tests on UO₂, CeO₂ and CeF₃, the gap in r²SCAN+U was about 1 to 3 eV too narrow (against the measured gaps in Chen and Kaltsoyannis, J. Phys. Chem. C 126, 11426, 2022; Lukens et al., Chemical Science, 2023; and Itoh et al., Journal of Luminescence, 2009).", "r²SCAN+U can choose the wrong magnetic order, or give one to a crystal that really has none."], "caution": "The crystal's structure or ground state is in some doubt; see the notes after the results.", "values": {"filled_shells": {"Ce 5d": {"electrons_per_atom": 1.6, "centre_eV": null, "lower_mark_eV": null, "upper_mark_eV": -2.2}, "Ce 4f": {"electrons_per_atom": 1.2, "centre_eV": -0.18, "lower_mark_eV": -1.9, "upper_mark_eV": 0.0}, "Br 4p": {"electrons_per_atom": 5.5, "centre_eV": -2.3, "lower_mark_eV": -3.1, "upper_mark_eV": -1.7}}, "shares_within_0.3_eV_of_the_valence_band_top_percent": {"Ce 4f": 100}, "shares_within_0.3_eV_of_the_conduction_band_bottom_percent": {"Ce 4f": 96, "Br 4p": 3, "the rest": 1}, "shares_of_the_highest_filled_state_percent": {"Ce 4f": 100}, "shares_of_the_lowest_empty_state_percent": {"Ce 4f": 96, "Br 4p": 3, "the rest": 1}, "other_spins_edge_below_the_valence_band_top_eV": 1.45, "other_spins_edge_above_the_conduction_band_bottom_eV": 0.85, "top_and_bottom_have_opposite_spins": false}, "structure": {"cell": {"a": 7.451, "b": 12.82, "c": 7.299, "beta": 110.41}, "sites": [["Na", "2a", 0, 0, 0], ["Na", "2a", 0, 0.3315, 0], ["Na", "2b", 0, 0.8365, 0.5], ["Ce", "2a", 0, 0.6621, 0], ["Br", "4c", 0.2347, 0.8276, 0.2427], ["Br", "4c", 0.2438, 0.6703, 0.7616], ["Br", "4c", 0.2488, 0.4973, 0.2344]], "relaxed_in": "r²SCAN+U (U = 1 eV on Ce)", "starting_structure": "a calculated one, made by putting other elements into a structure from the Materials Project or the Crystallography Open Database and relaxing it with the learned potential PET-OMat"}, "ground_state": {"method": "r²SCAN+U", "program": "dft", "energy_above_hull_meV_per_atom": 18, "magnetic_order": "ferromagnetic", "kind_of_order_is_decided_in_this_method": false}, "notes_on_the_results": {"notes": ["Part of Ce 5d lies far down, among the s bands, which pull its lower mark down to −14.0 eV, and can pull its centre too, which comes out at −3.89 eV, so neither is given as a value.", "The remaining notes are on the crystal's structure and ground state.", "The magnetic order is undecided, since the lowest states are too close to rank with confidence. The spins lie 7.3 Å or more apart and hardly couple, so they would be paramagnetic at all but the lowest temperatures.", "The electrons with a U may settle in several states, and this is the lowest that a search found in this cell."]}, "run_times": {"this_property": ["r²SCAN+U single point with density of states (10 atoms, 4×4×4 k-mesh, 648-point k-mesh for the density of states, spin-polarised): 73 s on 16 vCPUs (AMD EPYC)."]}}